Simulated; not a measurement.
{"formula": "CaAlTaO5", "space_group": "C2/c", "property": "band gap under pressure", "method": {"name": "r²SCAN, from cells of slightly less and more volume with the shape and atoms relaxed, at 0 K", "program": "dft", "known_error": "In our tests of r²SCAN on nine mostly stiff crystals without moments, the gap's dE/d ln V was on average 1.0 eV from the measured one and its dE/dP 7 meV per GPa, though a soft crystal's error per GPa can be many times that."}, "notes": ["The slopes leave out spin–orbit coupling, which can change them.", "The remaining notes are on the crystal's structure and ground state.", "In a wide-gap oxide of Ti, V, Nb, Ta, Mo or W, the gap in r²SCAN is typically 0 to 15% below the measured edge of absorption, by our tests."], "caution": "Some of these results are doubtful; see the notes after them.", "values": {"gap_slope_with_pressure_meV_per_GPa": 11.2, "gap_slope_with_log_volume_eV": -1.26, "least_direct_gap_slope_with_log_volume_eV": -0.66, "hydrostatic_bulk_modulus_GPa": 112}, "structure": {"cell": {"a": 6.719, "b": 8.939, "c": 7.368, "beta": 114.4}, "sites": [["Ca", "4e", 0, 0.3325, 0.25], ["Al", "4e", 0, 0.6835, 0.25], ["Ta", "4a", 0, 0, 0], ["O", "4e", 0, 0.0744, 0.25], ["O", "8f", 0.1037, 0.2038, 0.6128], ["O", "8f", 0.1913, 0.4419, 0.9127]], "relaxed_in": "r²SCAN", "starting_structure": "a calculated one from the Materials Project"}, "ground_state": {"method": "r²SCAN", "program": "dft", "energy_above_hull_meV_per_atom": 7, "band_gap_eV": 4.49, "band_gap_with_spin_orbit_eV": 4.44, "magnetic_order": "none"}, "notes_on_the_results": {"notes": ["With 2% less and more volume (steps of 0.02 in ln V), and the shape and atoms relaxed, the pressure changes by +2.35 and −2.14 GPa, which is a bulk modulus of 112 GPa. Each 1% of volume changes a by 0.63%, b by 0.15% and c by 0.39%, and the angles too.", "The r²SCAN gap changes by +28 meV when squeezed and by −23 meV when stretched, so dE/d ln V is −1.26 eV and dE/dP is 11.2 meV per GPa.", "The least direct gap changes by +16 meV when squeezed and by −10 meV when stretched, so its dE/d ln V is −0.66 eV and its dE/dP is 5.9 meV per GPa. The two sides differ, so that slope is rough.", "A slope of under 1 eV in the volume is within the method's error, so even its sign is unsure."]}, "run_times": {"this_property": ["r²SCAN relaxation in a fixed cell, 9 runs (16 atoms, 245 k-points): from 9 s (1 step) to 21 s (5 steps) on 16 vCPUs (AMD EPYC), summing to 2.2 min.", "r²SCAN single point with band energies (16 atoms, 48 k-points, bands at 56 k-points): 12 s on 4 vCPUs (AMD EPYC).", "r²SCAN single point with band energies, 2 runs (16 atoms, 48 k-points): 6 s (bands at 60 k-points) and 8 s (bands at 62 k-points) on 16 vCPUs (AMD EPYC).", "Together these used 39 vCPU-minutes."]}}